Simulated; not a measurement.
{"formula": "RbTl(SH)2", "space_group": "I4/m", "property": "spin–orbit splittings at the band edges", "method": {"name": "r²SCAN with spin–orbit coupling", "program": "dft", "known_error": "In our tests on 11 semiconductors with no atom heavier than tellurium, r²SCAN's split-off energies were typically 5% under the measured ones (in Carrier and Wei, arXiv:cond-mat/0403409), while its gaps are usually too narrow, and its spin splittings have had only one test against measurement (Sakano et al., arXiv:1205.3005)."}, "notes": ["The bands, and so the gap, were made self-consistent with spin–orbit coupling, with no atom moved.", "The crystal has an inversion, which with time reversal keeps every level twofold, so no band's spins are split.", "Coordinates of k are in the reciprocal axes of the conventional cell.", "The remaining notes are on the crystal's structure and ground state.", "The gap in r²SCAN is typically 20 to 30% too narrow, by our tests.", "With spin–orbit coupling a gap in r²SCAN is usually too narrow, so it needn't be nearer the real one than the gap without."], "structure": {"cell": {"a": 7.714, "c": 8.996}, "sites": [["Rb", "4d", 0, 0.5, 0.25], ["Tl", "4e", 0, 0, 0.2062], ["H", "8h", 0.2474, 0.3929, 0], ["S", "8h", 0.2175, 0.746, 0]], "relaxed_in": "r²SCAN", "starting_structure": "a calculated one, made by putting other elements into a structure from the Materials Project or the Crystallography Open Database and relaxing it with the learned potential PET-OMat"}, "values": {"r²SCAN_gap_without_the_coupling_eV": 2.39, "r²SCAN_gap_with_the_coupling_eV": 2.13, "valence_top_at": "near k = (0, 0, 0.92)", "conduction_bottom_at": "zone-boundary point k = (0, 0, 1)", "valence_spin_splitting_meV": 0, "valence_spin_splitting_coefficient_α_eV_Å": 0, "conduction_spin_splitting_meV": 0, "conduction_spin_splitting_coefficient_α_eV_Å": 0}, "ground_state": {"method": "r²SCAN", "program": "dft", "energy_above_hull_meV_per_atom": 4, "magnetic_order": "none"}, "notes_on_the_results": {"notes": ["Without the coupling, neither edge is a threefold level that lies clear of the other bands, so no split-off energy is given."]}, "run_times": {"this_property": ["r²SCAN+SOC single point with band energies (12 atoms, 45 k-points, with a search for the band edges over many further k-points): 15 s on 16 vCPUs (Intel Xeon)."]}}